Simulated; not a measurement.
{"formula": "AlNbVO6", "space_group": "P4_2nm", "property": "band gap and magnetic moments under pressure", "method": {"name": "r²SCAN+U (U = 1 eV on V), from cells of slightly less and more volume with the shape and atoms relaxed, at 0 K", "program": "dft", "known_error": "In our tests of r²SCAN on nine mostly stiff crystals without moments, the gap's dE/d ln V was on average 1.0 eV from the measured one and its dE/dP 7 meV per GPa, though a soft crystal's error per GPa can be many times that, and those tests say nothing of a magnet's slopes."}, "notes": ["The remaining notes are on the crystal's structure and ground state.", "r²SCAN+U can choose the wrong magnetic order, or give one to a crystal that really has none.", "A U can give moments to a compound with one d electron that really has none, as it does the metal SrVO₃, and VO₂, whose ions really pair."], "caution": "Some of these results are doubtful; see the notes after them.", "values": {"gap_slope_with_pressure_meV_per_GPa": -0.7, "gap_slope_with_log_volume_eV": 0.17, "least_direct_gap_slope_with_log_volume_eV": 0.3, "log_moment_slope_with_log_volume": 0.48, "hydrostatic_bulk_modulus_GPa": 240}, "structure": {"cell": {"a": 4.53, "c": 8.875}, "sites": [["Al", "2a", 0, 0, 0], ["Nb", "2a", 0, 0, 0.3392], ["V", "2a", 0, 0, 0.6703], ["O", "4c", 0.1903, 0.1903, 0.8354], ["O", "4c", 0.2026, 0.2026, 0.1603], ["O", "4c", 0.2044, 0.2044, 0.4982]], "relaxed_in": "r²SCAN+U (U = 1 eV on V)", "starting_structure": "a calculated one from the Alexandria database"}, "ground_state": {"method": "r²SCAN+U", "program": "dft", "energy_above_hull_meV_per_atom": 36, "band_gap_eV": 1.5, "magnetic_order": "antiferromagnetic"}, "notes_on_the_results": {"notes": ["With 2% less and more volume (steps of 0.02 in ln V), and the shape and atoms relaxed, in the same magnetic order, the pressure changes by +5.02 and −4.58 GPa, which is a bulk modulus of 240 GPa. Each 1% of volume changes a by 0.36% and c by 0.27%.", "The r²SCAN+U gap changes by −4 meV when squeezed and by +2 meV when stretched, so dE/d ln V is 0.17 eV and dE/dP is −0.7 meV per GPa.", "The least direct gap changes by −7 meV when squeezed and by +5 meV when stretched, so its dE/d ln V is 0.30 eV and its dE/dP is −1.2 meV per GPa.", "The integral of the spin density's size, which is 0.14 μB per atom, changes by −0.92% when squeezed and by +1.00% when stretched, so d ln m/d ln V is 0.48.", "A small strain leads to a lower energy, so the structure may be unstable, and these results are for it with its symmetry kept.", "A slope of under 1 eV in the volume is within the method's error, so even its sign is unsure."]}, "run_times": {"this_property": ["r²SCAN+U relaxation in a fixed cell, 5 runs (18 atoms, 192 k-points, spin-polarised): from 19 s (2 steps) to 40 s (6 steps) on 16 vCPUs, summing to 2.5 min.", "r²SCAN+U single point with band energies, 3 runs (18 atoms, 192 k-points, bands at 45 k-points, spin-polarised): 18 to 21 s each on 16 vCPUs (AMD EPYC), summing to 59 s.", "Together these used 57 vCPU-minutes."]}}